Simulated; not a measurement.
{"formula": "Na2Pb3Br8", "space_group": "C2/m", "property": "relaxed structure and formation energy", "method": {"name": "r²SCAN+rVV10", "program": "dft"}, "notes": ["A learned potential took the relaxation's first steps, and DFT finished it. No distortion of lower symmetry was looked for, except any that an order of spins or orbitals brings, so the crystal may be unstable against one.", "The values with spin–orbit coupling rest on a further run, with no atom moved. All the others leave it out. In our tests on four compounds of Pb, formation energies lay 0.12 eV per atom below measured enthalpies on average without the coupling, and 0.03 below with it.", "The hull is built from a list of measured and predicted phases of these elements, in the same method. Most of those were relaxed by a learned potential and then loosely by DFT, which in a few left the potential's cell as it was.", "Without spin–orbit coupling, which lowers free atoms of Tl, Pb, Bi and Po, the cohesive energy is too high.", "A label such as Pb1 counts that element's sites, in the structure's order.", "The formation energy is relative to bcc Na, fcc Pb and solid Br₂.", "Our list of phases has no other structure of this formula, so none was compared.", "Without spin–orbit coupling, the gap in r²SCAN+rVV10 of a halide of Tl or Pb is typically about 10% too narrow.", "With spin–orbit coupling a gap in r²SCAN+rVV10 is usually too narrow, so it needn't be nearer the real one than the gap without."], "caution": "Some of these results are doubtful; see the notes after them.", "structure": {"cell": {"a": 13.55, "b": 8.687, "c": 7.422, "beta": 91.28}, "sites": [["Na", "4i", 0.2793, 0, 0.989], ["Pb", "2a", 0, 0, 0], ["Pb", "4h", 0, 0.2531, 0.5], ["Br", "4i", 0.1347, 0, 0.3278], ["Br", "4i", 0.3784, 0, 0.6498], ["Br", "8j", 0.1342, 0.2347, 0.8334]], "relaxed_in": "r²SCAN+rVV10", "before_relaxation": {"source": "a calculated one from the Alexandria database", "space_group": "C2/m", "cell": {"a": 14.495, "b": 8.757, "c": 7.71, "beta": 98.47}, "sites": [["Na", "4i", 0.2849, 0, 0.9286], ["Pb", "2a", 0, 0, 0], ["Pb", "4h", 0, 0.253, 0.5], ["Br", "4i", 0.12, 0, 0.359], ["Br", "4i", 0.3819, 0, 0.6236], ["Br", "8j", 0.1279, 0.2344, 0.8583]]}}, "values": {"formation_energy_eV_per_atom": -1.235, "energy_above_hull_meV_per_atom": 49, "cohesive_energy_eV_per_atom": 3.04, "band_gap_eV": 3.36, "gap_is_direct": true, "least_direct_gap_eV": 3.36, "density_g_per_cm3": 4.97, "volume_Å3_per_atom": 33.59, "magnetic_order": "none", "formation_energy_with_spin_orbit_eV_per_atom": -1.17, "band_gap_with_spin_orbit_eV": 2.8, "least_direct_gap_with_spin_orbit_eV": 2.8, "dimensions_of_bonding": 3, "is_polar": false, "nearest_neighbours_Å": {"Na–Br": 2.88, "Pb–Br": 2.94}, "neighbours": {"Na": "6 Br at 2.88 to 3.22 Å [NaBr₆ octahedron, uneven bonds, angles 84 to 106°]", "Pb1": "6 Br (2 at 3.01 and 4 at 3.02 Å) [PbBr₆ octahedron, angles 85 to 95°]", "Pb2": "6 Br (2 at 2.94, 2 at 3.04 and 2 at 3.15 Å) [PbBr₆ octahedron, angles 86 to 93°]", "Br1": "3 Pb (1 at 3.01 and 2 at 3.15 Å) and 1 Na at 3.22 Å", "Br2": "1 Na at 2.88 Å and 2 Pb at 2.94 Å", "Br3": "2 Na at 2.89 and 3.04 Å and 2 Pb at 3.02 and 3.04 Å"}, "shortest_distances_of_other_pairs_Å": {"Na–Pb": 3.79}, "lowest_mixture_of_other_formulas": [{"formula": "PbBr2", "space_group": "Pnma", "share_of_atoms": 0.692, "formation_energy_eV_per_atom": -1.055, "structure_is_from": "the Materials Project"}, {"formula": "NaBr", "space_group": "Fm-3m", "share_of_atoms": 0.308, "formation_energy_eV_per_atom": -1.8, "structure_is_from": "the Materials Project"}], "energy_above_that_mixture_meV_per_atom": 49}, "notes_on_the_results": {"notes": ["The crystal's relaxation moved far from the starting structure.", "Through its 6 Br, Na shares a face with 1 Pb, edges with 2 Na, and corners with 10 Pb. Through its 6 Br, Pb1 shares faces with 2 Na, edges with 4 Pb, and corners with 4 Na. Through its 6 Br, Pb2 shares edges with 4 Pb, and corners with 8 Na.", "No moments survive from a start with parallel spins.", "The band gap is direct, at the zone-boundary point k = (1, 0, 0). Here k is in the reciprocal axes of the conventional cell."], "on_the_method": {"known_error": "On compounds with a large volume per atom in our tests, it missed measured formation enthalpies by 0.06 eV per atom and volumes by 1.7% on average. Its competing phases and elements may have used any of our builds. Put on one zero, their energies agreed within 0.13 meV per atom in nine of ten, but about one magnetic run in fifty ended in another state."}}, "run_times": {"relaxation_and_ground_state": ["The learned potential PET-MAD, first guess at the structure, which DFT may not use (13 atoms): 18 s on 4 vCPUs (AMD EPYC).", "r²SCAN+rVV10 single point, 3 runs (13 atoms): from 5 s (18 k-points) to 14 s (90 k-points) on 4 vCPUs (Intel Xeon), summing to 31 s.", "r²SCAN+rVV10 relaxation, 2 runs (13 atoms, 24 k-points): 7 s (2 steps) and 21 s (10 steps) on 4 vCPUs (AMD EPYC).", "r²SCAN+rVV10 single point with band energies, 2 runs (13 atoms, 24 k-points): 21 s (bands at 35 k-points) and 22 s (bands at 66 k-points) on 4 vCPUs (Intel Xeon).", "r²SCAN+rVV10+SOC single point with band energies (13 atoms, 18 k-points, bands at 11 k-points): 17 s on 4 vCPUs (Intel Xeon 6975P-C).", "r²SCAN+rVV10+SOC single point with band energies (13 atoms, 18 k-points, with a search for the band edges over many further k-points): 3 s on one H100 GPU.", "Together these used 9.1 vCPU-minutes and 3 s of an H100."]}}